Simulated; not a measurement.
{"formula": "Ba2Au4Sn3Ge", "space_group": "P-4m2", "property": "optical response and colour of a metal", "method": {"name": "r²SCAN", "program": "dft", "known_error": "In our tests on 21 metals, its reflectance near 633 nm missed the measured one by 4 percentage points in the median, but by 19 to 28 in copper, TiN and AuAl₂, and in an earlier test by 38 in VN."}, "notes": ["The spectrum is that of independent particles, without local fields or spin–orbit coupling. The free electrons' damping isn't calculated, but taken as 0.1 eV. The transitions between bands are smeared by 0.1 eV, and their lifetimes, which would smooth peaks and dips, are left out.", "A reflectance is a flat surface's at normal incidence, and the colour is that of its mirror reflection in daylight. They and ε are means over polarisations. The film is free-standing and has that mean ε, and the sunlight is AM1.5G. The sphere is far smaller than the wavelength, and a value for a range is a mean over photon energy.", "r²SCAN puts the filled d bands of Au too high, so any transitions from them begin too low, in a true metal by some tenths of an eV.", "The lowest plasmon is taken as the first energy at which ε₁ rises through zero with an ε₂ under 2, or under 5 if that zero is sharp. The strongest peak of energy loss can lie far higher. Over 8 eV ε₁ often grazes zero, so the plasmon can be many eV wide, and another zero could have counted. Its energy hasn't been tested against measurement."], "structure": {"cell": {"a": 4.815, "c": 11.021}, "sites": [["Ba", "2g", 0, 0.5, 0.2497], ["Au", "1a", 0, 0, 0], ["Au", "1b", 0.5, 0.5, 0], ["Au", "2g", 0, 0.5, 0.6216], ["Sn", "1c", 0.5, 0.5, 0.5], ["Sn", "2g", 0, 0.5, 0.8725], ["Ge", "1d", 0, 0, 0.5]], "relaxed_in": "r²SCAN", "starting_structure": "a calculated one from the Alexandria database"}, "values": {"unscreened_plasma_energy_of_free_electrons_eV": 4.5, "least_unscreened_plasma_energy_over_polarisations_eV": 3.0, "polarisation_of_plasmon_and_onset": "across c", "lowest_plasmon_eV": 11.12, "interband_onset_eV": null, "reflectance_percent": {"450 nm": 47, "550 nm": 53, "633 nm": 56, "650 nm": 56}, "permittivity_at_633_nm": {"ε1": -4.8, "ε2": 15}, "interband_ε2": {"0.5 eV": 66, "0.75 eV": 38, "1 eV": 21, "1.25 eV": 22, "1.5 eV": 18, "2 eV": 14, "3 eV": 10, "5 eV": 6.5}, "plasmonic_quality_−ε1/ε2_at_633_nm": 0.33, "colour_CIELAB": {"L*": 78, "a*": 2, "b*": 6, "C*": 6}, "sunlight_absorbed_by_an_opaque_piece_percent": 39, "daylight_through_a_10_nm_film_percent": 34, "width_of_hyperbolic_range_eV": 0.0, "absorption_of_a_small_sphere_in_water_um2_per_um3": {"400 to 700 nm": 22, "700 to 1350 nm": 6.6}, "mean_interband_ε2_from_800_to_2500_nm": 30}, "ground_state": {"method": "r²SCAN", "program": "dft", "energy_above_hull_meV_per_atom": 14, "magnetic_order": "none"}, "notes_on_the_results": {"notes": ["The free electrons' plasma energy is 4.50 eV (5.1 across c and 3.0 along c). The plasmon is given for light polarised across c, where the crystal conducts best. With the transitions between bands, the lowest plasmon lies at 11.12 eV, where that polarisation's ε₁ rises through zero and ε₂, with the free electrons' part, is 1.1.", "For light polarised across c, the ε₂ of the transitions between bands is already over 1 at 0.3 eV, the lowest energy that is looked at, so no onset is given. A clear window, in which it stays under 1 just above the plasmon, is looked for only where the plasmon lies under 5 eV.", "At 633 nm, depending on the polarisation, it reflects 58% across c and 51% along c, a contrast of 7 points.", "The absorption of a small sphere of it in water has no strong, clear peak between 0.5 and 5 eV, but rises to 69 μm² per μm³ by 5 eV. The sphere's plasmon needs ε₁ near −3.5 and a small ε₂.", "From 2.30 eV to 3.35 eV, ε₁ is negative for one polarisation and positive for another, and that is the widest of several such stretches. But to count as hyperbolic it has to be larger in size than ε₂ in both, and no such range is 0.05 eV wide. Within that stretch it comes nearest at 2.68 eV, where ε is −3.3 + 11i across c and 2.0 + 10i along c."]}, "run_times": {"this_property": ["r²SCAN single point with independent-particle optics (10 atoms, 256 k-points, 128-point k-mesh for the optics, 159 bands, k·p interpolation between the k-points): 2.1 min on 4 vCPUs (AMD EPYC)."]}}